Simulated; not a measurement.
{"formula": "PbSe2", "space_group": "Pnnm", "property": "band gap under pressure", "method": {"name": "r²SCAN+rVV10, from cells of slightly less and more volume with the shape and atoms relaxed, at 0 K", "program": "dft", "known_error": "In our tests of r²SCAN on nine mostly stiff crystals without moments, the gap's dE/d ln V was on average 1.0 eV from the measured one and its dE/dP 7 meV per GPa, though a soft crystal's error per GPa can be many times that."}, "notes": ["The remaining notes are on the crystal's structure and ground state.", "Without spin–orbit coupling, the gap in r²SCAN+rVV10 of a compound of Pb, Bi or Po can be far wider than the real one, as it is in PbTe and Bi₂Te₃.", "With spin–orbit coupling a gap in r²SCAN+rVV10 is usually too narrow, so it needn't be nearer the real one than the gap without."], "caution": "Some of these results are doubtful; see the notes after them.", "values": {"gap_slope_with_pressure_meV_per_GPa": -206, "gap_slope_with_log_volume_eV": 7.08, "least_direct_gap_slope_with_log_volume_eV": 1.73, "hydrostatic_bulk_modulus_GPa": 34.3}, "structure": {"cell": {"a": 5.656, "b": 7.416, "c": 4.458}, "sites": [["Pb", "2a", 0, 0, 0], ["Se", "4g", 0.1545, 0.3922, 0]], "relaxed_in": "r²SCAN+rVV10", "starting_structure": "a calculated one from the Alexandria database"}, "ground_state": {"method": "r²SCAN+rVV10", "program": "dft", "energy_above_hull_meV_per_atom": 107, "band_gap_eV": 0.36, "band_gap_with_spin_orbit_eV": 0.0, "magnetic_order": "none"}, "notes_on_the_results": {"notes": ["With 1% less and more volume (steps of 0.01 in ln V), and the shape and atoms relaxed, the pressure changes by +0.35 and −0.34 GPa, which is a bulk modulus of 34.3 GPa. Each 1% of volume changes a by 0.40%, b by −0.03% and c by 0.63%.", "The r²SCAN+rVV10 gap changes by −72 meV when squeezed and by +70 meV when stretched, so dE/d ln V is 7.08 eV and dE/dP is −206.4 meV per GPa.", "The least direct gap changes by −17 meV when squeezed and by +18 meV when stretched, so its dE/d ln V is 1.73 eV and its dE/dP is −50.6 meV per GPa.", "In this method a strain lowers the structure's energy, so it is mechanically unstable, and these results are for it with its symmetry kept.", "Spin–orbit coupling closes the gap in r²SCAN+rVV10, so these values, which leave it out, may be far off.", "The remaining notes are on the crystal's structure and ground state.", "Another structure of this formula, one from the Materials Project in space group I4/mcm, lies 76 meV per atom below the crystal."]}, "run_times": {"this_property": ["r²SCAN+rVV10 relaxation in a fixed cell, 8 runs (6 atoms, 200 k-points): from 6 s (1 step) to 8 s (3 steps) on 16 vCPUs (AMD EPYC), summing to 57 s.", "r²SCAN+rVV10 single point with band energies, 3 runs (6 atoms, 120 k-points): from 12 s (bands at 45 k-points) to 13 s (bands at 57 k-points) on 4 vCPUs (AMD EPYC), summing to 38 s.", "Together these used 18 vCPU-minutes."]}}